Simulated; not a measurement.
{"formula": "Sr5PbS6", "space_group": "C2/m", "property": "refractive index and optical absorption", "method": {"name": "r²SCAN+rVV10 by independent particles, moved to HSE06's gap, without excitons, local fields, phonons or spin–orbit coupling", "program": "dft", "known_error": "In our tests on 54 crystals with direct gaps over 1.2 eV, it missed the refractive index measured below the gap by 3% on average, while Abbe numbers were about a quarter too high, and absorption near the edge was often only half the measured."}, "notes": ["If p, d or f levels of Pb form a band edge, spin–orbit coupling mixes them, which can brighten a weak or forbidden transition, though not one that parity forbids, and can shrink the spread between polarisations.", "The onsets share the error of HSE06's gap. In our tests on 150 semiconductors to which it gave 1 to 4 eV, HSE06 missed the measured gap by 0.3 eV on average, and was up to about 1 eV too narrow in ionic ones.", "Coordinates of k are in the reciprocal axes of the conventional cell.", "The remaining notes are on the crystal's structure and ground state.", "The gap in r²SCAN+rVV10 is typically 20 to 30% too narrow, by our tests."], "caution": "Some of these results are doubtful; see the notes after them.", "values": {"refractive_index_at_long_wavelengths": 2.24, "electronic_permittivity": 5.01, "refractive_index_at_589_nm": 2.35, "birefringence_at_long_wavelengths": 0.001, "birefringence_at_589_nm": 0.001, "abbe_number": 16, "onset_of_direct_absorption_at_1_per_μm_eV": 3.89, "onset_above_band_gap_eV": 0.51, "onset_of_direct_absorption_at_10_per_μm_eV": 4.33, "direct_absorption_at_589_nm_per_μm": 0, "efficiency_of_an_ideal_solar_cell_0.5_μm_thick_by_direct_absorption_percent": 0.3}, "structure": {"cell": {"a": 7.358, "b": 12.744, "c": 7.356, "beta": 109.47}, "sites": [["Sr", "2a", 0, 0, 0], ["Sr", "4g", 0, 0.3347, 0], ["Sr", "4h", 0, 0.167, 0.5], ["Pb", "2d", 0, 0.5, 0.5], ["S", "4i", 0.2487, 0, 0.7505], ["S", "8j", 0.249, 0.1673, 0.2491]], "relaxed_in": "r²SCAN+rVV10", "starting_structure": "a calculated one from the Alexandria database"}, "ground_state": {"method": "r²SCAN+rVV10", "program": "dft", "energy_above_hull_meV_per_atom": 6, "magnetic_order": "none"}, "notes_on_the_results": {"notes": ["Every transition is moved up by 0.51 eV, which makes the least direct gap 3.66 eV, as in HSE06. The band gap in HSE06 is 3.38 eV, and without phonons nothing is absorbed between the two.", "The transition across r²SCAN+rVV10's least direct gap, at the zone-boundary point k = (0, 1, 0), is forbidden or nearly so: its Kane energy 2|p|²/m is under 0.01 eV. The first transition at that point whose mean Kane energy is 1 eV or more lies 0.61 eV higher.", "Some polarisation reaches 1 per μm at 3.84 eV, and at 4.17 eV all of them do, a spread of 0.33 eV. The first polarisation lies at 5° from a and the last along b, 90° apart.", "Up to 11 eV, the mean ε₂, smoothed by 0.1 eV, has peaks of 12 at 5.2 eV and 5.3 at 7.4 eV.", "Spin–orbit coupling, which is left out, narrows the least direct gap by 0.09 eV, and may move the onsets by as much."]}, "run_times": {"this_property": ["HSE06 single point with band energies (12 atoms, 3×3×3 k-mesh, bands at 7 k-points): 12 s on 16 vCPUs (AMD EPYC).", "r²SCAN+rVV10 single point with independent-particle optics (12 atoms, 60 k-points, 30-point k-mesh for the optics, 134 bands, k·p interpolation between the k-points): 2.0 min on 4 vCPUs (Intel Xeon).", "r²SCAN+rVV10 single point with independent-particle optics (12 atoms, 60 k-points, 1 k-point for the optics, 51 empty bands): 41 s on 4 vCPUs (Intel Xeon).", "Together these used 14 vCPU-minutes."]}}